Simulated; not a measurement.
{"formula": "TiSn2O4", "space_group": "P4_2/mbc", "property": "point defect", "of": {"defect": "interstitial Ti"}, "method": {"name": "r²SCAN supercell at one k-point, searched from several starting structures in PBEsol, relaxed in VASP, given its energies by single points in our DFT code, corrected for its size, and set against HSE06's band edges", "program": "VASP 6.6.1 for the supercells' structures, with our DFT code for their energies, our DFT code for the band edges and the permittivity, and pydefect 0.10.1 for the correction", "known_error": "This sort of defect wasn't checked systematically, but donors' levels deeper than 0.1 eV were 0.4 eV from measured ones on average, and anion vacancies' 0.6 eV; formation energies were 0.5 eV off for Schottky and Frenkel pairs, nearly all in halides, and a like calculation of neutral oxygen vacancies was 0.8 eV off. All those tests but the oxygen vacancies' had VASP's energies for the supercells, and not our DFT code's. The cells weren't relaxed again in our DFT code, which would usually change the energies only slightly. A capture's relaxation and emission peak are more sensitive to that."}, "notes": ["Charges from +4 to 0 were calculated, in a supercell of 56 atoms whose images lie 10.4 Å apart. There, at one mean-value k-point, away from Γ, VASP relaxed 16 defect structures with PBEsol, and then, with r²SCAN, the best at each charge that the defect held. A relaxation stops, often at its first step in the second functional, once it is predicted to gain under 4 meV more in the first or 8 meV in the second, and that gain is counted. One that runs out of steps may have up to 50 meV left. The size correction (after Kumagai and Oba) uses a static permittivity of 22 to over 200 by axis.", "Each charge's spin was chosen in PBEsol, at a k-point that splits degenerate levels, so a higher one may be the true one. Only its likeliest places were calculated, so a lower one may have been missed. Only the nearest neighbours are listed, so longer bonds may be left out.", "The remaining notes are on the crystal's structure and ground state.", "The gap in r²SCAN is typically 20 to 30% too narrow, by our tests."], "caution": "Some of these results are doubtful; see the notes after them.", "structure": {"cell": {"a": 8.535, "c": 5.922}, "sites": [["Ti", "4d", 0, 0.5, 0.25], ["Sn", "8h", 0.148, 0.1633, 0], ["O", "8g", 0.3366, 0.8366, 0.25], ["O", "8h", 0.0979, 0.6191, 0]], "relaxed_in": "r²SCAN", "starting_structure": "a calculated one from the Materials Project"}, "values": {"host_band_gap_eV": 1.96, "stable_charges": null, "transition_levels": [{"charges": "+4/+3", "above_valence_band_eV": 1.4, "below_conduction_band_eV": 0.55}, {"charges": "+3/+2", "above_valence_band_eV": null, "below_conduction_band_eV": null}], "formation_energy_with_fermi_level_at_valence_band_top_eV": {"+4": -0.67, "+3": 0.73, "+2": null}, "formation_energy_with_fermi_level_in_mid_gap_eV": 3.24, "growth_for_these_energies": {"favours_the_defect": "most", "chemical_potentials_from_elements_at_0_K_eV": {"Ti": -4.37}, "in_equilibrium_with": ["the phases into which the crystal would decompose, in its place", "elemental Sn", "solid TiO₂ from the Materials Project"]}, "unpaired_electrons": {"+4": 0, "+3": 1}, "capture_of_a_carrier": {"charge_before": 3, "captures": "hole", "zero_phonon_line_eV": 1.4, "relaxation_energy_eV": 0.62, "mean_phonon_energy_meV": 62, "huang_rhys_factor": 10.0, "classical_barrier_to_nonradiative_capture_eV": 0.25, "emission_peak_if_radiative_eV": 0.78, "emission_width_at_300_K_eV": 0.5}}, "ground_state": {"method": "r²SCAN", "program": "our DFT code", "energy_above_hull_meV_per_atom": 23, "magnetic_order": "none"}, "notes_on_the_results": {"notes": ["Aligned by the mean electrostatic potential, HSE06's valence-band top lies 0.26 eV below r²SCAN's, and its conduction-band bottom 0.51 eV above r²SCAN's, whose gap is 1.19 eV with the supercell's settings. These values leave out spin–orbit coupling, which hardly changes the ground state's gap. Unless it is said below, a deep level stays put while those edges move, so its depth changes by that edge's shift.", "The formation energies and levels are from single points in our DFT code with r²SCAN, at the same k-point, on the structures that VASP relaxed: the perfect cell's and the defect's at charges of +4, +3, +2, +1 and 0, and also as the trapped electron distorts it. The elements' energies are our DFT code's too, as the chemical potentials are. The structures, the spins, the orbitals that decide which states count and the relaxation that follows a capture are VASP's. So are r²SCAN's own gap and band edges above.", "The level (+3/+2) isn't given: a further electron may well be held like the one before it, but this method can't show how deeply.", "At a charge of +4, it has 3 O at 1.81 to 2.06 Å, and one Sn atom has moved 1.1 Å away from it. At a charge of +3, with one unpaired electron and 76% of the atoms' spin on one Ti, it has 3 O at 1.90 to 2.04 Å, and one Sn atom has moved 1.1 Å away from it. At a charge of 0, with two unpaired electrons and 72% of the atoms' spin on three Ti, it has 3 O at 1.92 to 2.03 Å, and one Sn atom has moved 1.0 Å away from it.", "These energies put the crystal 23 meV per atom above its competing phases of other formulas, which is within the functional's error, so it is taken as level with them, which narrows the chemical potentials' range or fixes them. From its element at 0 K, whatever else that would form, it costs 4.37 eV less.", "At a charge of +3 the defect can capture a hole from the valence-band top, which frees 1.40 eV. The atoms then move, by 1.8 amu^½ Å in mass-weighted distance, and give 0.62 eV to phonons, so the emission peaks at 0.78 eV. Of that relaxation, 0.26 eV is the correction for the cell's size, mostly for the ions' polarisation beyond it. The motion and its forces are only those within the cell. By the forces that set off that motion, the phonons' mean energy is 62 meV, and so the Huang–Rhys factor is 10.0. That makes the band 0.46 eV wide at half its height in the cold, and 0.50 eV at 300 K. The two states' parabolas cross 0.25 eV up, which is the classical barrier to capture without light. Any error in HSE06's gap passes into these energies. Stiff modes rule the phonons' mean energy, so the Huang–Rhys factor is a lower bound. In our tests in GaN, this method's emission peaks were 0.15 to 0.9 eV too low.", "Where Ti has a partly filled d or f shell, its levels are less sure, since r²SCAN misplaces such a shell. No run was made at a negative charge, since the search stops where PBEsol shows no level of the defect's own for more electrons, so such a state isn't ruled out.", "These further numbers aren't settled. By r²SCAN's own states, at +4, +3, +2, +1 and 0, (+3/0) lies 0.29 eV below the conduction-band bottom, (+2/+1) lies 0.03 eV inside the conduction band and (+3/+2) lies 0.09 eV inside the conduction band. A carrier in a wide orbital is counted from its band edge there, and moves with it from r²SCAN to HSE06. The energy of so spread an electron depends on the cell. At its one k-point, the perfect crystal's lowest empty level lies 0.25 eV above the conduction-band bottom.", "Whether a charge more negative than +2 is stable isn't known, since that turns on an energy that this method can't give.", "These numbers aren't settled, and are only for information. The charges that came out stable are +4, +3 and 0. With the Fermi level at the valence-band top, the formation energy came out at 2.62 eV or less at a charge of +2 and 5.74 eV at 0. A bound isn't a run's energy, but that of the next charge with a weakly bound carrier added. Counted from the valence-band top, the runs put the level (+3/0) at 1.67 eV.", "O₂ is taken as no richer than at 1000 K and 1 bar, and all else is at 0 K. With the Fermi level less than 0.17 eV above the valence-band top its energy is below zero, so it would form until it had pushed the Fermi level back."]}, "run_times": {"this_property": ["Our DFT code, r²SCAN single point, 8 runs: from 16 s (28 atoms, 24 k-points) to 2.7 min (57 atoms, 1 k-point, spin-polarised, charged cell) on 4 vCPUs (Intel Xeon), summing to 8.1 min.", "Our DFT code, HSE06 single point with band energies (28 atoms, 54 k-points, bands at 1 k-point): 4.2 min on 16 vCPUs (AMD EPYC).", "Our DFT code, r²SCAN single point with band energies, 2 runs (28 atoms, 54 k-points): 20 s (bands at 4 k-points) and 40 s (bands at 12 k-points) on 4 vCPUs.", "Our DFT code, r²SCAN DFPT Γ-point phonons, permittivity and Born charges with their ground state (28 atoms, 54 k-points, further k-points of its own for the field's response): 3.7 min on 16 vCPUs (AMD EPYC).", "Our DFT code, r²SCAN DFPT Γ-point phonons with their ground state (28 atoms, 192 k-points): 12 min on 16 vCPUs (Intel Xeon).", "pydefect, finite-size charge corrections, 28 runs: 2 to 8 s each on 4 vCPUs (AMD EPYC), summing to 99 s.", "Its runs, timed or not, include those on the perfect crystal, and any on an element, but not those behind its hull of competing phases."]}}